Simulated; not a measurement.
{"formula": "Rh2ZrAl", "space_group": "P4/mmm", "property": "orbital make-up of the electronic states", "method": {"name": "r²SCAN, with Löwdin's projections of the states", "program": "our DFT code", "known_error": "In our tests on 61 crystals, our DFT code and VASP agreed within 0.05 eV on a centre and 1 point on a share nine times in ten, but another choice of orbitals often changes a share by 10 to 60% of itself, and typically moves a centre by 0.1 eV, or by 0.3 for an early metal's d and 0.7 for a metal's p."}, "notes": ["Our DFT code projects the states on free atoms' orbitals, made orthogonal by Löwdin's method, and our own script averages over energy, so counts and shares are approximate.", "A shell's centre is the mean energy of the middle 80% of its filled states, over all its element's atoms, and its marks are the means around their 10% and 90% points. Its count includes its share of the bonds, so a formally empty shell has one too.", "Energies are from the Fermi level, and states are counted down to −12 eV, or −17 for Zr 4d and Al 3p. A shell may have gaps between its marks, so its centre is a mean and needn't be a level. Weight in a distant band can pull a mark far out, and the centre too.", "Densities of states are of both spins, and are converged to about 5%, except beside narrow peaks and in dips. Those at the Fermi level are averaged over about 0.1 eV, so beside a steep edge they take in its tail.", "The rest of the states lies in shells that aren't named, such as most elements' outer s, or in no orbital, as between the atoms. Most metals' empty p shells aren't projected on, so their neighbours' counts and shares take in part of that weight."], "caution": "The crystal's structure or ground state is in some doubt; see the notes after the results.", "values": {"filled_shells": {"Rh 4d": {"electrons_per_atom": 8.4, "centre_eV": -2.99, "lower_mark_eV": -4.8, "upper_mark_eV": -1.5}, "Zr 4d": {"electrons_per_atom": 2.9, "centre_eV": -2.68, "lower_mark_eV": -4.6, "upper_mark_eV": -0.4}, "Al 3p": {"electrons_per_atom": 2.1, "centre_eV": -3.97, "lower_mark_eV": -7.0, "upper_mark_eV": -0.9}}, "states_at_the_fermi_level_per_eV_per_atom": 0.51, "mean_states_per_eV_per_atom_in_ranges_from_the_fermi_level": {"−1.5 to 0 eV": 0.49, "−0.3 to 0 eV": 0.51, "0 to 0.3 eV": 0.59, "0 to 1.5 eV": 0.59}, "shares_at_the_fermi_level_percent": {"Zr 4d": 45, "Rh 4d": 35, "Al 3p": 8, "the rest": 12}, "states_at_the_fermi_level_per_eV_per_atom_of_its_element": {"Rh 4d": 0.36, "Zr 4d": 0.91, "Al 3p": 0.17}}, "structure": {"cell": {"a": 3.016, "c": 6.76}, "sites": [["Rh", "2g", 0, 0, 0.279], ["Zr", "1c", 0.5, 0.5, 0], ["Al", "1d", 0.5, 0.5, 0.5]], "relaxed_in": "r²SCAN", "starting_structure": "a calculated one from the Open Quantum Materials Database"}, "ground_state": {"method": "r²SCAN", "program": "our DFT code", "energy_above_hull_meV_per_atom": 87, "magnetic_order": "none"}, "notes_on_the_results": {"notes": ["Within 1.5 eV of the Fermi level the density of states, per eV and atom and averaged over about 0.1 eV, is highest (0.83) at the lower end of that range. Within 1.5 eV of the Fermi level it is lowest (0.31) at −0.95 eV.", "The remaining notes are on the crystal's structure and ground state.", "The crystal lies 87 meV per atom above another structure of this formula, one from OQMD in space group I4/mmm."]}, "run_times": {"this_property": ["Our DFT code, r²SCAN single point with density of states (4 atoms, 864 k-points, 4,840-point k-mesh for the density of states): 28 s on 4 vCPUs (Intel Xeon)."]}}